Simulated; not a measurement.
{"subject": "Diffusion of one Cu adatom on one layer of pseudomorphic Ru on Cu(111)", "series": ["Adatoms on one layer of pseudomorphic Ru on Cu(111), in which the adatom changes", "Cu adatoms on Cu(111), with a pseudomorphic cap beneath them, in which the cap changes"], "substrate": "The cell has Cu₄₈Ru₁₆ and one adatom, in 10.08 × 10.08 Å at 60°, and is 21.7 Å high. It was cut from the fcc crystal (a = 3.564 Å in PBEsol), with close-packed rows along x, and its lowest 32 atoms are held. The added element's arrangement is a chosen model, begun on the sites that continue the metal's own stacking, and wasn't compared with others, such as mixed, clustered or misfitted ones. The clean slab was relaxed in each semilocal method, also from one random shake, which found nothing lower by over 0.02 eV. The lowest site's slab was also relaxed without its adatom. That found nothing lower in RPBE. It ended under that clean slab, by 0.21 eV in PBEsol (with atoms moved by up to 1.0 Å) and 0.87 eV in r²SCAN+rVV10 (with atoms moved by up to 1.1 Å). So there adsorption energies count from that reconstructed layer, which this cell's size may select, and whose arrangement the site may or may not share. The clean surface's other values, the changes from it and the names of places are of the first structure. No other reconstruction was tried, whatever the real face does.", "method": {"PBEsol": "Plane-wave PAW in the DFT code, with a cutoff of 420 eV (the middle of a smooth one), 3 × 3 k-points centred on Γ, Gaussian smearing of 0.15 eV extrapolated to zero, and a dipole correction. Sites and saddles were run without spin, unless a test of each found a lower magnetic state. Each site and saddle is converged to 0.03 eV/Å on DFT's own forces, and each saddle's DFT curvature along its path is negative or nearly zero, unless a doubt says otherwise. Forces had an SCF tolerance of 1e-6 eV an atom, which is looser than the default. Each energy had the default, and the program's search for lower electronic states. In a magnetic slab that search keeps the order of the slab's moments.", "r²SCAN+rVV10": "Converged in the same way at its own lattice constant (-0.1%), with a cutoff of 450 eV. Its points began at PBEsol's, and it had no search of its own for other sites or paths.", "RPBE": "Converged in the same way at its own lattice constant (+3.1%), with a cutoff of 420 eV. PBEsol's points didn't give its barriers, so it had a search of its own, from those paths.", "search": "The learned potential PET-MAD-S v1.6.0 and then PET-OMAD-S v1.0.0, corrected to this case's 98 PBEsol points, proposed the structures. From 6 unlike places it found 6 sites and traced 16 paths between sites, and 6 exchanges with one surface atom, of which DFT followed the lowest if it came within about 0.6 eV of the hops. Every energy here is DFT's, but which sites a saddle joins, and the stability of each point in other directions, rest on that corrected potential. An exchange that DFT didn't follow can still end far below the adatom's lowest site.", "left_out": "The energies have no zero-point or thermal part, and no spin–orbit coupling. The cell is neutral, and the surface has no defects but those named."}, "known_errors": ["No measurement on a strained, capped, alloyed or partly covered metal was compared. Against 87 measured barriers on flat faces, mostly of metals, r²SCAN+rVV10's median error is 26% (0.08 eV), more often too high than too low, which misses our mark of 20%. Between cases that share an adatom or a substrate and differ by over 0.1 eV, it has the right order in 169 of 186 pairs, with a mean error of 47% of the mean difference. The measurements have errors too, and those of different laboratories sometimes differ severalfold. On the 67 that all three have, the median errors are 25% in r²SCAN+rVV10, 26% in PBEsol and 19% in RPBE.", "Against 26 measured adsorption energies of metal atoms, nearly all on metals, r²SCAN+rVV10's median error is 26% (0.53 eV; always guessing the measured median gives 15%), and it binds too strongly in 21. That misses our mark of 10%.", "A harder search from other starts, begun on another potential, was made for 24 random cases of this sort. It changed none of 31 barriers by over 0.03 eV, and 2 more had a value in only one of the searches. Rearranged structures are only met by chance, and it met one over 0.1 eV below the usual search's lowest in 1 of those cases. In one its lowest site was 1.6 eV (20%) higher.", "In 15 random cases on flat metals, two more layers with a finer k-mesh and more vacuum changed barriers by a mean of 0.01 eV (2% of their mean size) and at most 0.03 eV, and adsorption energies by a mean of 0.04 eV (1% or less of their mean size) and at most 0.14 eV. In 1 case the larger cell gave no barrier. In one more the two cells' lowest sites were unlike structures, 2.8 eV apart.", "In 11 random cases on flat metals, a wider cell changed barriers by a mean of 0.01 eV (3% of their mean size) and at most 0.07 eV, and adsorption energies by a mean of 0.04 eV (1% of their mean size) and at most 0.11 eV. In one more the two cells' lowest sites were unlike structures, 1.1 eV apart."], "meanings": "An adsorption energy is from the clean slab and the free atom, and is negative where the atom binds. A barrier for hopping is the highest saddle on the lowest route that was found from the adatom's lowest site to a copy of it, less that site's energy. A structure counts as rearranged, and not as a site, if an atom of the slab has left its place, or if the adatom lies over 2 Å below where it would touch the slab from above (by covalent radii).", "doubts": ["Some of these results are doubtful; see the notes after them."], "energies_eV": {"barrier for hopping, in the easiest direction": {"RPBE": 0.133}, "adsorption energy": {"PBEsol": -3.887, "r²SCAN+rVV10": -3.846, "RPBE": -2.992}, "adsorption energy in the rearranged structure": {"PBEsol": -4.324}}, "not_found": ["The barrier for hopping in the easiest direction isn't given in PBEsol and r²SCAN+rVV10, as PBEsol's lowest route runs below the site from which it starts, by a DFT point on its path, so the atom may be trapped on the way. That route's top lies 0.34 and 0.71 eV above the site."], "agreement_between_methods": ["They agree on the sign of each energy that more than one of them gives."], "rates_per_second": {"about": "At 25, 100, 250 and 400 °C, for crossing one copy of that saddle from the site that its barrier counts from, by transition-state theory with no tunnelling or recrossing. The prefactors haven't been checked against measurements, and an error of 0.1 eV in a barrier changes a rate 49-fold at 25 °C and 5.6-fold at 400 °C.", "hopping, in the easiest direction": {"prefactor": "6.2e12, 7.8e12, 1.1e13, 1.4e13 (assumed to be kT/h, so these rates may be tenfold off or more)", "note": "The barrier is under 3 kT from 250 °C in RPBE. The motion is then no longer by separate hops, and the rate is only a scale.", "RPBE": "3.5e10, 1.2e11, 5.7e11, 1.4e12"}}, "sites_and_saddles_in_PBEsol": {"lowest site": {"nearest_neighbours_A": "1 Ru at 2.43, 1 Ru at 2.51, 1 Ru at 2.55, 1 Ru at 2.79, 1 Ru at 2.80", "height_over_the_clean_slab's_outermost_atom_A": 1.8, "most_displaced_atom_of_the_slab": "Ru, by 1.19 Å, with its neighbours 1 Ru at 2.45, 1 Ru at 2.48, 1 Ru at 2.53, 1 Ru at 2.57, 1 Ru at 2.58 Å", "adatom's_Bader_charge_e": 0.11, "adatom's_Hirshfeld_moment_muB": 0.03, "cell's_moment_muB": 1.73, "atoms_around_the_adatom_A": "Cu 0.00 0.00 0.00; Ru -1.44 0.16 -1.95; Ru 0.41 -1.80 -1.70; Ru 1.84 0.24 -1.75; Ru 0.30 2.16 -1.75; Ru -1.90 -1.93 -0.71; Ru -3.48 0.59 -0.66; Ru -2.14 2.52 -1.73; Cu 0.37 -0.43 -3.90; Ru 3.29 -1.89 -1.80"}, "saddle of the hop, whose barrier isn't given": {"energy_over_the_lowest_site_eV": 0.34, "nearest_neighbours_A": "2 Ru at 2.49, 2 Ru at 2.61", "height_over_the_clean_slab's_outermost_atom_A": 1.97, "most_displaced_atom_of_the_slab": "Ru, by 0.84 Å", "adatom's_Bader_charge_e": 0.14, "adatom's_Hirshfeld_moment_muB": 0.0, "adatom's_rough_share_of_the_motion_along_the_path": 0.03, "atoms_around_the_adatom_A": "Cu 0.00 0.00 0.00; Ru 0.16 1.26 -2.14; Ru -1.00 -1.04 -2.03; Ru 1.56 -1.01 -1.82; Ru -2.10 1.05 -1.13; Ru 2.78 1.17 -1.89; Ru 0.36 -3.27 -1.87; Ru -0.94 3.35 -1.55; Ru -3.45 -1.02 -1.93"}, "other site 1": {"energy_over_the_lowest_site_eV": 0.097, "nearest_neighbours_A": "1 Ru at 2.40, 2 Ru at 2.55, 2 Ru at 2.78", "height_over_the_clean_slab's_outermost_atom_A": 1.58, "most_displaced_atom_of_the_slab": "Ru, by 1.21 Å, with its neighbours 1 Ru at 2.42, 1 Ru at 2.51, 2 Ru at 2.53, 1 Ru at 2.59 Å", "adatom's_Bader_charge_e": 0.09, "adatom's_Hirshfeld_moment_muB": 0.02, "cell's_moment_muB": 1.63, "atoms_around_the_adatom_A": "Cu 0.00 0.00 0.00; Ru -1.39 -0.80 -1.79; Ru 2.02 -0.28 -1.53; Ru 0.76 1.89 -1.53; Ru 0.63 -2.34 -1.35; Ru -1.72 1.72 -1.35; Ru -1.75 -2.75 -0.39; Ru -3.26 -0.14 -0.39; Cu 0.71 -1.02 -3.65; Cu -0.53 1.12 -3.65; Ru 3.33 1.92 -1.67"}, "other site 2": {"energy_over_the_lowest_site_eV": 0.102, "nearest_neighbours_A": "3 Ru at 2.46", "height_over_the_clean_slab's_outermost_atom_A": 2.67, "most_displaced_atom_of_the_slab": "Cu, by 0.85 Å", "adatom's_Bader_charge_e": 0.06, "adatom's_Hirshfeld_moment_muB": 0.0, "atoms_around_the_adatom_A": "Cu 0.00 0.00 0.00; Ru 0.00 -1.61 -1.86; Ru 1.39 0.81 -1.86; Ru -1.39 0.80 -1.86; Ru 2.29 -1.32 -2.76; Ru -2.29 -1.32 -2.76; Ru 0.00 2.64 -2.76; Cu 0.00 0.00 -3.98"}, "rearranged structure": {"energy_over_the_lowest_site_eV": -0.437, "nearest_neighbours_A": "1 Ru at 2.44, 2 Ru at 2.56, 2 Ru at 2.62", "height_over_the_clean_slab's_outermost_atom_A": 1.4, "most_displaced_atom_of_the_slab": "Ru, by 1.49 Å, with its neighbours 2 Ru at 2.40, 1 Cu at 2.44, 1 Cu at 2.45, 2 Cu at 2.47, 2 Ru at 2.57, 1 Ru at 2.64 Å", "adatom's_Bader_charge_e": 0.06, "adatom's_Hirshfeld_moment_muB": 0.01, "cell's_moment_muB": 0.95, "atoms_around_the_adatom_A": "Cu 0.00 0.00 0.00; Ru -1.52 0.88 -1.70; Ru 2.20 0.19 -1.29; Ru 0.94 -2.00 -1.29; Ru 0.69 2.14 -1.33; Ru -1.51 -1.67 -1.33; Ru -1.57 2.75 -0.20; Ru -3.16 -0.01 -0.20; Cu 0.97 -0.56 -3.45; Cu -0.22 1.62 -3.66; Cu -1.52 -0.62 -3.66"}}, "in_the_other_searches": {"RPBE": {"lowest site": {"nearest_neighbours_A": "3 Ru at 2.52", "size_of_the_adatom's_moment_muB": 0.0}, "saddle of the easiest hop": {"place": "0.3 Å from a bridge", "nearest_neighbours_A": "2 Ru at 2.50, 1 Ru at 2.63", "size_of_the_adatom's_moment_muB": 0.0}}}, "clean_surface": {"work_function_eV": {"PBEsol": 5.6, "r²SCAN+rVV10": 5.63, "RPBE": 5.3}, "top_layer's_d_band_centre_from_the_Fermi_level_eV": {"PBEsol": {"Ru": -1.57}}, "largest_Hirshfeld_moment_of_an_atom_muB": {"PBEsol": 0.0, "r²SCAN+rVV10": 0.73, "RPBE": 0.0}}, "free_atom": {"moment_muB": {"PBEsol": 1.0, "r²SCAN+rVV10": 1.0, "RPBE": 1.0}}, "notes_on_the_results": {"doubts": ["The search met a structure in which the atom has gone beneath the surface, or displaced or reacted with its atoms, and which is 0.44 eV lower in PBEsol and 0.34 eV lower in RPBE. So any barriers are those of a metastable adatom, and the barrier to that structure, which wasn't calculated, may be lower.", "For the saddle of the hop, the program warned in RPBE that it couldn't rule out a lower magnetic state.", "The clean slab is magnetic in r²SCAN+rVV10 (up to 0.73 μB on an atom), but not in PBEsol and RPBE. That magnetism may be an error of the functional, which its values then carry."]}, "run_times": ["r²SCAN+rVV10 relaxation of a bulk metal in the DFT code (1 atoms): 8 s on 8 vCPUs (AMD EPYC).", "r²SCAN+rVV10 relaxation of a clean slab (64 atoms): 1,326 s on 16 vCPUs (AMD EPYC).", "PBEsol relaxation of a bulk metal in the DFT code (1 atoms): 7 s on 8 vCPUs (AMD EPYC).", "PBEsol relaxation of a clean slab, 2 runs (64 atoms): 56 to 184 s each on 16 vCPUs (AMD EPYC).", "search for sites and paths on the learned potential PET-MAD-S v1.6.0 (65 atoms): 206 s on 8 vCPUs (Intel Xeon).", "PBEsol single points that steer the search in the DFT code, 9 runs (65 atoms): 21 to 135 s each on 16 vCPUs (AMD EPYC).", "search for sites and paths on the learned potential PET-OMAD-S v1.0.0, corrected to the DFT points so far, 10 runs (65 atoms): 356 to 1,903 s each on 8 vCPUs (AMD EPYC, Intel Xeon).", "PBEsol points that settle a minimum, and its search for lower states, in the DFT code, 4 runs (65 atoms): 326 to 806 s each on 16 vCPUs (AMD EPYC).", "PBEsol points that settle a saddle, and its search for lower states, in the DFT code, 9 runs (65 atoms): 224 to 1,113 s each on 16 vCPUs (AMD EPYC).", "PBEsol single point of a clean slab, with the search for lower states, in the DFT code (64 atoms): 175 s on 16 vCPUs (AMD EPYC).", "PBEsol states of a free atom in the DFT code (1 atoms): 11 s on 8 vCPUs (AMD EPYC).", "r²SCAN+rVV10 single point of a clean slab, with the search for lower states, in the DFT code (64 atoms): 332 s on 16 vCPUs (AMD EPYC).", "r²SCAN+rVV10 states of a free atom in the DFT code (1 atoms): 31 s on 8 vCPUs (AMD EPYC).", "r²SCAN+rVV10 points that settle a minimum, and its search for lower states, in the DFT code, 3 runs (65 atoms): 796 to 1,580 s each on 16 vCPUs (AMD EPYC).", "r²SCAN+rVV10 points that settle a saddle, and its search for lower states, in the DFT code (65 atoms): 3,198 s on 16 vCPUs (AMD EPYC).", "RPBE relaxation of a bulk metal in the DFT code (1 atoms): 6 s on 8 vCPUs (AMD EPYC).", "RPBE relaxation of a clean slab, 2 runs (64 atoms): 102 to 521 s each on 16 vCPUs (AMD EPYC).", "RPBE single point of a clean slab, with the search for lower states, in the DFT code (64 atoms): 509 s on 16 vCPUs (AMD EPYC).", "RPBE states of a free atom in the DFT code (1 atoms): 11 s on 8 vCPUs (AMD EPYC).", "RPBE points that settle a minimum, and its search for lower states, in the DFT code, 7 runs (65 atoms): 253 to 1,375 s each on 16 vCPUs (AMD EPYC).", "RPBE points that settle a saddle, and its search for lower states, in the DFT code, 8 runs (65 atoms): 417 to 930 s each on 16 vCPUs (AMD EPYC).", "RPBE single points that steer the search in the DFT code, 4 runs (65 atoms): 66 to 161 s each on 16 vCPUs (AMD EPYC).", "search for sites and paths on the learned potential PET-OMat-S v1.0.0, corrected to the DFT points so far, 8 runs (65 atoms): 177 to 814 s each on 8 vCPUs (AMD EPYC, Intel Xeon).", "RPBE points that settle a saddle, and its search for lower states, in the DFT code (65 atoms): 43 s on one H100.", "PBEsol relaxation of a clean slab (64 atoms): 13 s on one H100.", "PBEsol single point of a clean slab, with the search for lower states, in the DFT code (64 atoms): 30 s on one H100.", "r²SCAN+rVV10 relaxation of a clean slab (64 atoms): 31 s on one H100.", "r²SCAN+rVV10 single point of a clean slab, with the search for lower states, in the DFT code (64 atoms): 74 s on one H100.", "RPBE relaxation of a clean slab (64 atoms): 11 s on one H100.", "RPBE single point of a clean slab, with the search for lower states, in the DFT code (64 atoms): 63 s on one H100."]}